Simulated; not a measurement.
{"property": "binding of a point defect to a dislocation", "host": "SiC", "host_structure": "zinc-blende", "dislocation": "Lomer edge dislocation", "burgers_vector": "1/2⟨110⟩, 3.08 Å long", "line": "⟨110⟩", "glide_plane": "{001}", "core": "Si core", "form": "5/7 ring (rings as seen along the line)", "defect": "interstitial H", "series": ["Interstitials at the Lomer edge dislocation (Si core) in 3C-SiC, by defect", "Interstitial H at the dislocations of 3C-SiC, by dislocation"], "definition": "The defect's energy in the perfect crystal less that at its best place found at the core, each over the same cell without it, so that a positive value means attraction. The defect is defined by the atoms added and removed, and may take any shape. The main value has the Fermi level at the middle of each method's own gap, and on each side the charge that HSE06 makes stable there, among those found. The cores' own bands keep their filling.", "cell": "A periodic cell of 560 atoms, 12.3 Å long along the line, has two straight dislocations of opposite sign. Each lies 15 Å from the nearest other, and the cell was strained to cancel its mean stress, except along the line. The two cores are chemically unlike. One dislocation takes the defect.", "method": "Plane-wave PAW DFT in our DFT code, at 0 K, with no vibrations or spin–orbit coupling. Every run has a cutoff of 330 eV (the middle of its fade, and below the program's default for many elements) and Gaussian smearing of 0.01 eV. r²SCAN relaxed the structures, at its own lattice. The values in HSE06 and a dielectric-dependent r²SCAN hybrid (15.3% exact exchange, which is 1/ε∞ in r²SCAN) are single points on those. Each supercell's energy follows our DFT code's search for lower electronic states, magnetic ones included. The reference is a perfect supercell of 576 atoms with the same length along the line. Forces are under 0.02 eV/Å, at the k-point (¼, ¼, ¼). Charged cells have Kumagai and Oba's correction, with r²SCAN's static permittivity (a mean of 9.8), and the two cells are aligned by the potential at the atoms farthest from the cores. A charge counts only where our own test finds its carriers bound to the defect, and not spread through the cell or along a core. A carrier that only a hybrid's own relaxation would trap is missed.", "search": "At the core the learned potential PET-MAD made 88 relaxations, from unlike hollows and other places and from random leaps. At each charge of the main search another learned potential relaxed 68 starts. DFT relaxed 8 structures: the lowest of those, and at other charges its own lowest and some with a bond opened. The perfect crystal was searched likewise, with 8 in DFT.", "known_errors": "This kind of calculation missed its small check against measurements. In Si, r²SCAN binds neutral O 44% and neutral B 90% more strongly than measured, and neutral Au 53% more weakly, though measurements average over sites. A weaker check of sites, mostly against images of nitride alloys, passed with 9 of 10: in eight cases in GaN, AlN and diamond (four from one experiment) r²SCAN puts the solute on the observed side of the core, as its size alone would, and in GaN it picks the dislocation that gathers more Al, but not the one that gathers more Mg. Binding energies in other hosts, and the charge levels, are unchecked. In 15 repeats, a cell with 1.8 times the atoms changed r²SCAN's binding by 0.025 eV (3%) on average, and by up to 0.08 eV (20%) for a charged dopant in GaAs. In 5, a longer line changed it by 0.016 eV (1%) on average. In 29 random cases, two searches from different seeds, one twice as wide and neither with exchanges of atoms, gave main values within 0.05 eV in 25. For a vacancy and an interstitial in SiC they differed by 0.6 and 0.7 eV (19 and 66%). In 6 cases the energy at some charge differed by over 0.1 eV, so the other charges and the levels are less sure. On 67 bindings in 14 semiconductors, r²SCAN in VASP differed by 0.024 eV (2%) on average, and at most by 0.18 eV (43%), for Cu in InP. That leaves out five in which VASP ended in another spin state, and those in which it gave no value. In 58 tests of r²SCAN, PBEsol and RPBE on small cells, these settings gave forces within 0.5% of those at 600 eV with the default cores.", "doubts": ["Some of these results are doubtful; see the notes after them."], "charge": {"at_the_core": 1, "in_the_perfect_crystal": 1}, "binding_energy_eV": {"r²SCAN": 2.23, "HSE06": 2.21, "dielectric-dependent r²SCAN hybrid": 2.31}, "by_charge": {"+3": {"r²SCAN at the core": "leaves holes in a band", "r²SCAN in the perfect crystal": "not calculated"}, "+1": {"r²SCAN at the core": "1 C at 1.12 Å, 0.0 μB", "r²SCAN in the perfect crystal": "1 C at 1.11 Å, 0.0 μB", "binding_eV": {"r²SCAN": 2.23, "HSE06": 2.21}}, "0": {"r²SCAN at the core": "1 C at 1.12 Å, 1.0 μB", "r²SCAN in the perfect crystal": "4 Si + 6 C at 1.88–2.21 Å, 1.0 μB, and metastable, as freeing carriers to a band gains 0.22 eV"}, "−1": {"r²SCAN at the core": "1 C at 1.11 Å, 0.0 μB, but not stable while the clean core is neutral, so the core itself may hold these carriers", "r²SCAN in the perfect crystal": "4 Si + 6 C at 1.81–2.23 Å, 0.0 μB"}, "−3": {"r²SCAN at the core": "leaves electrons in a band", "r²SCAN in the perfect crystal": "not calculated"}}, "charge_levels": {"about": "Transitions between the charges that count, in eV above the perfect crystal's valence edge, so with no shallow, hydrogen-like ones. HSE06 has only the charges that r²SCAN makes stable in or near its gap, at the core or in the crystal. The core's are given only within the window in which the clean core stays neutral, as judged by the clean array's bands and by opening a bond to trap two carriers.", "r²SCAN": {"crystal's_gap": 1.72, "in_the_perfect_crystal": {"+1/−1": 1.3}, "window": [0.34, 1.66], "at_the_core": {"+1/0": 1.45}, "binding_eV_with_the_Fermi_level_at_the_window's_ends": [2.23, 1.73]}, "HSE06": {"crystal's_gap": 2.23, "in_the_perfect_crystal": {"+1/−1": 1.75}, "window": [0.34, 2.18], "at_the_core": {"+1/0": 1.91}, "binding_eV_with_the_Fermi_level_at_the_window's_ends": [2.21, 1.62]}}, "by_place": {"about": "r²SCAN's binding at each unlike place that it relaxed, with the charge +1 there and in the perfect crystal. ", "columns": ["x from the core's middle (Å)", "y", "the clean site's volume (% over the crystal's)", "nearest atoms", "binding (eV)"], "rows": [[0.4, 0.5, 15.2, "1 C at 1.12 Å", 2.23], [0.0, -1.5, 3.2, "2 Si at 1.57 Å", 1.5], [-4.0, 1.0, 6.3, "1 C at 1.12 Å"]]}, "structures_in_r²SCAN": {"about": "Of the main states. Atoms are given in Å from the guest, with z along the line, and at the core y normal to {001}. The crystal's nearest neighbours are 1.89 Å apart. An interstitial's clean site is the six nearest atoms of the clean cell. A Löwdin charge depends on its basis, and suits only a comparison of the two places.", "clean_core": {"period_ang": 3.08, "in_6.16_ang_of_line": {"rings_of_3_4_5_or_7_atoms": {"5": 4, "7": 4}, "atoms_without_their_four_usual_neighbours": {"Si bonded to 3 C and 1 Si": 4}}, "shortest_and_longest_bonds_ang": {"Si–C": [1.8, 2.18], "Si–Si": [2.3, 2.3]}, "least_and_greatest_bond_angle_deg": [97, 129]}, "at_the_core": {"ang_from_the_core's_middle": 0.6, "side": "away from the extra half-plane (stretched)", "clean_site's_Voronoi_volume_percent_over_the_crystal's": 15.2, "electron's_potential_energy_at_the_clean_site_over_the_far_atoms'_eV": -0.41, "nearest_atoms": "1 C at 1.12 Å", "host_atoms_that_moved_over_0.3_bonds": 0, "Lowdin_charge_e": 0.13, "moment_added_to_the_cell_muB": 0.0, "charge_correction_eV": 0.1, "atoms": ["H 0.00 0.00 0.00", "C -0.76 0.83 0.00", "Si 2.10 -0.49 0.00", "Si -2.47 -0.23 0.00", "Si -0.46 1.91 -1.56", "Si -0.46 1.91 1.57", "C 1.99 -1.38 -1.57", "C 1.99 -1.38 1.57", "C -0.38 0.70 -3.07", "C -0.38 0.70 3.07", "Si 0.79 -2.76 1.54", "Si 0.79 -2.76 -1.54", "C 3.12 0.97 0.00", "C -2.69 -1.32 -1.54", "C -2.69 -1.32 1.54"]}, "in_the_perfect_crystal": {"nearest_atoms": "1 C at 1.11 Å", "host_atoms_that_moved_over_0.3_bonds": 0, "Lowdin_charge_e": 0.27, "moment_added_to_the_cell_muB": 0.0, "charge_correction_eV": 0.1, "atoms": ["H 0.00 0.00 0.00", "C -0.60 0.58 0.73", "Si -0.66 -1.46 0.83", "Si 1.25 1.27 0.81", "C 0.26 -1.95 -0.74", "Si -1.56 1.25 -0.81", "C 2.05 0.58 -0.75", "C -0.63 0.57 -2.30", "Si 2.06 -1.33 -0.75", "Si -0.63 -1.32 -2.30", "Si 1.16 1.21 -2.30", "Si -1.51 1.19 2.35", "C 0.27 -1.96 2.34", "C 2.05 0.57 2.33", "C -2.43 -1.97 0.79", "Si 2.05 -1.32 2.32"]}}, "notes_on_the_results": {"doubts": ["So whatever happens over about 5 Å from a core may owe more to the cell than to a lone dislocation."]}, "run_times": ["r²SCAN relaxation of the host alone in the dipole's cell, with a search for lower electronic states, in our DFT code (560 atoms): 261 s on 16 vCPUs (AMD EPYC).", "a search of a defect's sites and shapes, with the learned potential PET-MAD, 2 runs (560 to 576 atoms): 278 to 700 s each on 16 vCPUs (AMD EPYC).", "r²SCAN relaxation of the defect in the dipole's cell, with a search for lower electronic states, in our DFT code, 8 runs (561 atoms): 18 to 32 s each on one H100.", "relaxations with a learned potential, and not DFT, 10 runs (561 to 577 atoms): 17 to 31 s each on one shared H100.", "r²SCAN relaxation of the host after the guest has left, in the dipole's cell, with a search for lower electronic states, in our DFT code (560 atoms): 19 s on one H100.", "HSE06 single point of the defect in the dipole's cell, with a search for lower electronic states, in our DFT code, 3 runs (561 atoms): 30 to 52 s each on one H100.", "HSE06 single point of the host alone in the dipole's cell, with a search for lower electronic states, in our DFT code (560 atoms): 32 s on one H100.", "r²SCAN relaxation of carriers that the clean core traps, in the dipole's cell, with a search for lower electronic states, in our DFT code, 2 runs (560 atoms): 277 to 365 s each on 16 vCPUs (AMD EPYC).", "dielectric-dependent r²SCAN hybrid single point of the defect in the dipole's cell, with a search for lower electronic states, in our DFT code (561 atoms): 39 s on one H100.", "dielectric-dependent r²SCAN hybrid single point of the host alone in the dipole's cell, with a search for lower electronic states, in our DFT code (560 atoms): 39 s on one H200.", "r²SCAN relaxation of the host alone in the perfect supercell, with a search for lower electronic states, in our DFT code (576 atoms): 245 s on 16 vCPUs (AMD EPYC).", "r²SCAN relaxation of the defect in the perfect supercell, with a search for lower electronic states, in our DFT code, 8 runs (577 atoms): 18 to 57 s each on one H100.", "HSE06 single point of the defect in the perfect supercell, with a search for lower electronic states, in our DFT code, 2 runs (577 atoms): 31 to 34 s each on one H100.", "HSE06 single point of the host alone in the perfect supercell, with a search for lower electronic states, in our DFT code (576 atoms): 29 s on one H200.", "dielectric-dependent r²SCAN hybrid single point of the defect in the perfect supercell, with a search for lower electronic states, in our DFT code (577 atoms): 39 s on one H100.", "dielectric-dependent r²SCAN hybrid single point of the host alone in the perfect supercell, with a search for lower electronic states, in our DFT code (576 atoms): 36 s on one H200."]}